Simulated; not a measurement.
{"formula": "Zn12In", "space_group": "I4/mmm", "property": "orbital make-up of the electronic states", "method": {"name": "r²SCAN, with Löwdin's projections of the states", "program": "our DFT code", "known_error": "In our tests on 61 crystals, our DFT code and VASP agreed within 0.05 eV on a centre and 1 point on a share nine times in ten, but another choice of orbitals often changes a share by 10 to 60% of itself, and typically moves a centre by 0.1 eV, or by 0.3 for an early metal's d and 0.7 for a metal's p."}, "notes": ["Our DFT code projects the states on free atoms' orbitals, made orthogonal by Löwdin's method, and our own script averages over energy, so counts and shares are approximate.", "A shell's centre is the mean energy of the middle 80% of its filled states, over all its element's atoms, and its marks are the means around their 10% and 90% points. Its count includes its share of the bonds, so a formally empty shell has one too.", "In our tests against measurement (in arXiv:1505.05245 and arXiv:2007.11150), r²SCAN put the d states of Zn and Cd 1.6 to 3.2 eV too high.", "Energies are from the Fermi level, and states are counted down to −17 eV. A shell may have gaps between its marks, so its centre is a mean and needn't be a level. Weight in a distant band can pull a mark far out, and the centre too.", "Densities of states are of both spins, and are converged to about 5%, except beside narrow peaks and in dips. Those at the Fermi level are averaged over about 0.1 eV, so beside a steep edge they take in its tail.", "These states are calculated without spin–orbit coupling, which would split In 5p."], "caution": "Some of these results are doubtful; see the notes after them.", "structure": {"cell": {"a": 8.68, "c": 5.404}, "sites": [["Zn", "8f", 0.25, 0.25, 0.25], ["Zn", "8i", 0.3483, 0, 0], ["Zn", "8j", 0.2721, 0.5, 0], ["In", "2a", 0, 0, 0]], "relaxed_in": "r²SCAN", "starting_structure": "a calculated one from the Alexandria database"}, "values": {"filled_shells": {"Zn 3d": {"electrons_per_atom": 10.0, "centre_eV": -7.93, "lower_mark_eV": -8.6, "upper_mark_eV": -7.4}, "In 5s": {"electrons_per_atom": 1.8, "centre_eV": -5.1, "lower_mark_eV": -8.8, "upper_mark_eV": -1.0}, "In 5p": {"electrons_per_atom": 3.0, "centre_eV": -3.77, "lower_mark_eV": -8.3, "upper_mark_eV": -1.1}}, "states_at_the_fermi_level_per_eV_per_atom": 0.3, "mean_states_per_eV_per_atom_in_ranges_from_the_fermi_level": {"−1.5 to 0 eV": 0.28, "−0.3 to 0 eV": 0.29, "0 to 0.3 eV": 0.29, "0 to 1.5 eV": 0.28}, "shares_at_the_fermi_level_percent": {"In 5p": 6, "In 5s": 4, "Zn 3d": 2, "the rest": 88}, "states_at_the_fermi_level_per_eV_per_atom_of_its_element": {"Zn 3d": 0.008, "In 5s": 0.16, "In 5p": 0.22}}, "ground_state": {"method": "r²SCAN", "program": "our DFT code", "energy_above_hull_meV_per_atom": 70, "magnetic_order": "none"}, "notes_on_the_results": {"notes": ["Within 1.5 eV of the Fermi level the density of states, per eV and atom and averaged over about 0.1 eV, is highest (0.31) at −0.35 eV. Within 1.5 eV of the Fermi level it is lowest (0.22) at −1.40 eV.", "The rest of the states lies in shells that aren't named, such as most elements' outer s, or in no orbital, as between the atoms. At the Fermi level it is so large that the named shells are a poor description. Most metals' empty p shells aren't projected on, so their neighbours' counts and shares take in part of that weight."]}, "run_times": {"this_property": ["Our DFT code, r²SCAN single point with density of states (13 atoms, 8×8×8 k-mesh, 14×14×14 k-mesh for the density of states): 31 s on 16 vCPUs (AMD EPYC)."]}}